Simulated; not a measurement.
{"formula": "AuSb2As", "space_group": "Cm", "property": "electric field gradients and quadrupole couplings", "method": {"name": "r²SCAN", "program": "dft", "known_error": "These runs use's own PAW data, which differ from the ground state's."}, "notes": ["The gradients are for atoms at rest. Vzz is the tensor's principal value of largest size. A coupling is the size of eQVzz/h, for the isotope's tabulated quadrupole moment Q (Stone, IAEA, INDC(NDS)-0833, 2021). A site's number counts its element's sites in the structure's order.", "Spin–orbit coupling is left out, which can move the gradients at and beside Au and Sb. In our tests it moved some heavy elements' by next to nothing, and Bi's in Bi₂Se₃ by over half."], "caution": "Some of these results are doubtful; see the notes after them.", "structure": {"cell": {"a": 12.119, "b": 3.927, "c": 4.297, "beta": 109.66}, "sites": [["Au", "2a", 0, 0, 0], ["Sb", "2a", 0.2419, 0, 0.1929], ["Sb", "2a", 0.5073, 0, 0.5084], ["As", "2a", 0.769, 0, 0.8017]], "relaxed_in": "r²SCAN", "starting_structure": "a calculated one from the Alexandria database"}, "values": {"sites": {"Au": {"Vzz_1e21_V_per_m2": 9.98, "asymmetry": 0.93, "Vzz_axis": "along b", "isotope": "197Au", "quadrupole_coupling_size_MHz": 132, "highest_NQR_line_MHz": 74.8}, "Sb1": {"Vzz_1e21_V_per_m2": -10.6, "asymmetry": 0.57, "isotope": "121Sb", "quadrupole_coupling_size_MHz": 139, "highest_NQR_line_MHz": 39.6}, "Sb2": {"Vzz_1e21_V_per_m2": -9.23, "asymmetry": 0.23, "isotope": "121Sb", "quadrupole_coupling_size_MHz": 121, "highest_NQR_line_MHz": 36.0}, "As": {"Vzz_1e21_V_per_m2": 1.15, "asymmetry": 0.53, "isotope": "75As", "quadrupole_coupling_size_MHz": 8.63, "highest_NQR_line_MHz": 4.51}}}, "ground_state": {"method": "r²SCAN", "program": "dft", "energy_above_hull_meV_per_atom": 49, "magnetic_order": "none"}, "notes_on_the_results": {"notes": ["By Löwdin's projections in the DFT code, Au's d orbitals hold 9.60 electrons, and dxy + dx²−y² − (dxz + dyz)/2 − dz² is −0.04, with z along the axis of Vzz. These counts move charge from anions to cations, so they compare only between sites with like neighbours, and to about 0.03 electron. A positive imbalance makes Vzz more positive, but uneven p orbitals, which aren't counted, often outweigh it.", "The gradient at Au is less sure than the known error says. Those of linear gold(I) were 11 to 38% too small, and those of square-planar gold(III) up to 1.9 mm/s off, most of all where the measured one is near zero.", "At Sb1, Sb2 and As, a coarser mesh of k-points may change the gradient by up to a quarter, or by 0.04 × 10²¹ V/m² where it is small.", "Where the asymmetry is near 1, Vzz's sign and axis say little.", "The remaining notes are on the crystal's structure and ground state.", "Another structure of this formula, one from Alexandria in space group Pmm2, lies 8 meV per atom below the crystal."]}, "run_times": {"this_property": ["r²SCAN single point with electric field gradients (4 atoms, 10,584 k-points): 2.1 min on 16 vCPUs (Intel Xeon).", "r²SCAN single point with electric field gradients on a coarser k-mesh as a check (4 atoms, 4,500 k-points): 4.2 min on 4 vCPUs (Intel Xeon).", "r²SCAN single point (4 atoms, 2,304 k-points): 22 s on 16 vCPUs (AMD EPYC).", "Together these used 56 vCPU-minutes."]}}